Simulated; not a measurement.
{"material": "amorphous SiO₂/largely crystalline HfO₂ with an oxide layer of 50% In and 50% Sc", "family": "dipole layers between amorphous silica and largely crystalline hafnia", "design": {"dopant": "In", "codopant": "Sc", "share": 50}, "added_cations_1e14_per_cm2": {"In": 3.63, "Sc": 3.63}, "method": "Learned potentials made this structure. NEP89 quenched the two films, and PET-MAD relaxed them, and then, with every mass set to 25 u, melted the middle of the stack at 5000 K, held it at 3200 K for 4.5 ps, cooled it to 1400 K in 9 ps and then to 100 K, and relaxed it. r²SCAN at 500 eV (PAW, Γ point, dipole correction) then relaxed it for up to 12 steps, towards 0.12 eV/Å. Atoms tagged 0 stayed where the potentials put them, and those tagged 2 moved as one body. The undoped stacks' and crystalline oxides' values were calculated beforehand in the DFT code, with the same PAW files. A threshold shift is the vacuum step of a blank, which is the same stack with a layer of HfO₂, less this stack's.", "check_against_measurements": "This method missed its check: for six elements, differences between mean shifts were 0.32 V off, where 0.25 was allowed and predicting no change gives 0.44. That supports a large change's direction, and not its size. The other quantities are unchecked. No measured shift was compared for In. Measured with Sc alone, in other stacks: −0.05 V for a whole film of its oxide, with fixed charge taken out (Adachi et al., ECS Transactions 11(4), 157, 2007).", "limits": "There is no silicon channel, gate metal or fixed charge, and the layer was put at the interface by hand. The potentials have no explicit long-range electrostatics. PET-MAD's energies favour large dipoles more than r²SCAN's do, so it probably exaggerates differences between layers. The slab's free faces can set its gap. The melt's height is fixed by an assumed volume for each oxide, which the added thickness mostly repeats.", "note": "This is one small glass. Its step scatters from glass to glass by 0.6 to 1.2 V, depending on the layer, so only the mean of many is a prediction. A state's shares are as the DFT code divides it among the atoms, and another division would give other shares.", "zero_of_the_shifts": "The blank only adds HfO₂ to HfO₂, which should shift nothing, yet its vacuum step lies 0.26 ± 0.05 V from that of the stack with no layer, for an unknown cause. So the zero of these shifts is unsure by about that much, and those from the blank were mostly more negative than the measured ones. This layer's mean shift is negative from the blank and positive from the stack with no layer, so the calculation doesn't show which way it moves a threshold.", "threshold_shift_of_all_cells_V": {"mean": -0.08, "standard_error": 0.066, "cells": 127, "mean_from_the_stack_with_no_layer": 0.192}, "r2SCAN": {"vacuum_step_hafnia_less_silica_eV": -0.267, "slab_gap_eV": 2.243, "highest_filled_state_shares": {"O": 0.95, "Si": 0.0, "Hf": 0.05, "In": 0.0, "Sc": 0.0}, "lowest_empty_state_shares": {"O": 0.49, "Si": 0.05, "Hf": 0.0, "In": 0.45, "Sc": 0.01}, "threshold_shift_V": -1.639, "largest_force_left_eV_per_angstrom": 0.056, "dopants": {"In": {"effective_coordination_number": 4.83, "oxygen_bond_angstrom": 2.134, "share_of_its_oxygens_on_Si": 0.71, "share_of_its_oxygens_on_Hf": 0.43}, "Sc": {"effective_coordination_number": 5.23, "oxygen_bond_angstrom": 2.091, "share_of_its_oxygens_on_Si": 0.43, "share_of_its_oxygens_on_Hf": 0.62}}, "Si_O_Si_bridges": 39, "oxygens_on_one_Si": 18, "O_O_bonds": 0}, "structure_from_the_learned_potentials": {"cell_angstrom": [10.5, 10.5, 29.0], "elements": "O O O O O Si O Si O O O O Si O Si O Si O Si O O O O Si O Si Si Si O Si O O O Si O Si Si O Si Si O O Si O O Si O Si O O O O O O O Si Si O O O O Si O O O O O O Si O O Si O Hf O O O O Hf Hf O O Hf O O Hf O O Hf O Hf O O O O O Hf O Hf O O O O O O O Hf O O O Hf Hf Hf O O Hf O Hf Hf O O O Hf Hf Hf O O O O O O Hf Hf Hf O O Hf O O O O O O Hf In O O Sc O In O Sc O In In O Sc O O O O Sc O O", "tags": "00010111010101100110000000010110111000000010110111001100010111111011110112222121121122112121222212112222122121122112121222111122211211121111121211111111111111111111", "positions_angstrom": [[1.98, 3.914, 8.184], [7.871, 2.614, 8.302], [5.545, 5.747, 6.806], [5.37, 8.138, 10.675], [4.013, 0.08, 6.226], [1.986, 0.457, 14.748], [3.687, 5.44, 10.675], [9.328, 5.137, 14.477], [9.98, 6.447, 5.424], [6.02, 4.266, 10.799], [4.756, 4.007, 8.573], [6.678, 1.651, 11.409], [0.583, 4.335, 8.913], [7.136, 9.882, 9.923], [3.408, 5.97, 12.204], [0.914, 9.46, 9.163], [7.845, 2.907, 6.687], [0.597, 5.038, 10.374], [2.18, 10.28, 9.725], [8.814, 4.104, 6.166], [8.344, 1.584, 5.851], [6.611, 7.559, 8.483], [1.002, 4.284, 5.77], [5.262, 9.753, 6.842], [1.362, 9.98, 6.65], [8.335, 0.04, 6.374], [10.143, 5.045, 6.264], [6.164, 8.938, 15.796], [5.351, 8.254, 6.218], [8.082, 8.645, 13.415], [7.49, 9.095, 14.881], [2.798, 0.661, 8.477], [7.131, 7.548, 12.748], [7.603, 0.331, 11.133], [3.132, 1.508, 14.159], [9.176, 7.733, 6.062], [5.084, 4.227, 7.004], [10.095, 8.07, 7.359], [2.203, 3.553, 6.596], [0.196, 9.522, 7.715], [6.27, 3.27, 6.436], [4.989, 9.603, 8.429], [4.107, 8.785, 11.449], [9.394, 0.018, 7.629], [9.037, 1.08, 10.511], [4.524, 4.107, 10.182], [2.123, 1.965, 6.291], [0.618, 4.743, 11.992], [8.078, 10.073, 12.456], [0.892, 3.182, 12.224], [6.756, 10.362, 6.713], [8.835, 9.25, 5.445], [1.824, 5.705, 12.576], [3.52, 7.602, 12.393], [10.26, 2.956, 9.086], [2.582, 0.539, 6.878], [6.294, 7.138, 6.936], [3.056, 9.06, 10.252], [7.734, 7.048, 6.255], [4.391, 5.292, 13.266], [8.412, 3.49, 10.835], [6.986, 3.286, 11.64], [6.992, 3.707, 13.16], [10.408, 5.914, 15.436], [1.816, 0.689, 11.057], [10.331, 5.324, 7.867], [3.901, 2.794, 10.862], [9.207, 3.57, 14.896], [8.828, 2.541, 9.604], [2.074, 9.333, 14.628], [3.7, 4.014, 6.188], [6.044, 8.785, 9.384], [9.682, 8.396, 13.495], [1.97, 7.35, 22.048], [5.467, 0.667, 23.576], [0.219, 0.981, 21.75], [5.466, 3.474, 23.514], [9.862, 5.267, 12.903], [8.97, 2.1, 22.043], [4.003, 3.176, 15.911], [0.324, 6.971, 17.904], [1.967, 0.668, 23.571], [3.819, 3.824, 19.355], [8.862, 1.48, 16.366], [5.471, 8.727, 23.522], [5.47, 7.351, 22.053], [3.798, 4.883, 17.202], [1.623, 9.779, 19.088], [3.72, 10.016, 23.148], [10.425, 4.372, 17.509], [0.221, 10.018, 23.146], [3.736, 2.397, 17.826], [3.719, 0.982, 21.756], [8.97, 5.915, 23.573], [5.465, 5.914, 23.576], [7.223, 8.759, 21.571], [2.189, 0.994, 18.349], [0.219, 6.234, 21.754], [8.812, 0.989, 18.324], [5.457, 7.905, 19.829], [1.968, 5.914, 23.569], [3.719, 6.234, 21.753], [1.966, 3.474, 23.509], [7.219, 6.235, 21.761], [3.995, 10.438, 18.693], [3.713, 3.504, 21.559], [0.217, 4.763, 23.138], [5.55, 1.822, 16.161], [0.219, 8.754, 21.568], [9.039, 4.788, 19.63], [0.243, 3.536, 19.401], [3.715, 4.764, 23.14], [5.468, 2.1, 22.047], [9.017, 2.256, 19.922], [4.815, 9.64, 15.286], [7.22, 10.017, 23.152], [5.367, 2.355, 19.852], [1.968, 2.099, 22.04], [7.273, 8.654, 19.218], [1.972, 8.725, 23.517], [8.968, 3.476, 23.512], [0.214, 3.505, 21.555], [1.694, 5.472, 16.966], [5.825, 5.724, 17.16], [0.247, 8.35, 19.396], [7.083, 0.171, 19.289], [7.217, 3.508, 21.561], [7.219, 0.985, 21.762], [8.971, 8.726, 23.525], [5.527, 4.915, 19.105], [2.001, 7.44, 20.011], [7.217, 4.765, 23.145], [5.61, 1.015, 18.095], [3.572, 8.556, 19.36], [8.924, 7.444, 19.887], [8.974, 0.668, 23.573], [9.036, 5.94, 18.047], [2.063, 2.295, 19.922], [1.862, 0.853, 16.327], [9.313, 9.569, 18.55], [0.29, 1.843, 18.154], [3.728, 8.758, 21.566], [7.575, 4.635, 17.32], [8.97, 7.354, 22.053], [6.364, 5.757, 13.538], [1.969, 4.698, 19.031], [5.656, 4.341, 15.616], [7.374, 2.976, 16.004], [5.589, 7.325, 15.825], [0.767, 7.532, 14.321], [7.209, 2.321, 17.997], [7.205, 3.683, 19.494], [7.948, 5.87, 14.797], [0.103, 1.335, 12.119], [0.166, 2.51, 15.957], [1.948, 3.685, 15.88], [3.531, 1.416, 12.15], [6.426, 9.53, 17.31], [7.326, 7.064, 17.881], [4.418, 10.192, 12.133], [3.411, 7.672, 17.629], [3.568, 8.172, 15.731], [2.307, 6.665, 15.365], [0.542, 0.971, 14.098]]}, "structure_after_r2SCAN": {"cell_angstrom": [10.5, 10.5, 29.0], "elements": "O O O O O Si O Si O O O O Si O Si O Si O Si O O O O Si O Si Si Si O Si O O O Si O Si Si O Si Si O O Si O O Si O Si O O O O O O O Si Si O O O O Si O O O O O O Si O O Si O Hf O O O O Hf Hf O O Hf O O Hf O O Hf O Hf O O O O O Hf O Hf O O O O O O O Hf O O O Hf Hf Hf O O Hf O Hf Hf O O O Hf Hf Hf O O O O O O Hf Hf Hf O O Hf O O O O O O Hf In O O Sc O In O Sc O In In O Sc O O O O Sc O O", "tags": "00010111010101100110000000010110111000000010110111001100010111111011110112222121121122112121222212112222122121122112121222111122211211121111121211111111111111111111", "positions_angstrom": [[1.98, 3.914, 8.184], [7.871, 2.614, 8.302], [5.545, 5.747, 6.806], [5.397, 8.065, 10.63], [4.013, 0.08, 6.226], [2.093, 0.405, 14.49], [3.726, 5.452, 10.648], [9.462, 5.096, 14.239], [9.98, 6.447, 5.424], [6.044, 4.229, 10.801], [4.756, 4.007, 8.573], [6.718, 1.632, 11.435], [0.583, 4.335, 8.913], [7.122, 9.907, 9.873], [3.458, 5.937, 12.185], [0.914, 9.46, 9.163], [7.845, 2.907, 6.687], [0.664, 5.119, 10.298], [2.212, 10.236, 9.711], [8.814, 4.104, 6.166], [8.344, 1.584, 5.851], [6.611, 7.559, 8.483], [1.002, 4.284, 5.77], [5.262, 9.753, 6.842], [1.362, 9.98, 6.65], [8.335, 0.04, 6.374], [10.143, 5.045, 6.264], [6.373, 8.944, 15.479], [5.351, 8.254, 6.218], [8.279, 8.549, 13.218], [7.776, 9.033, 14.7], [2.798, 0.661, 8.477], [7.278, 7.437, 12.648], [7.638, 0.32, 11.088], [3.204, 1.509, 13.95], [9.176, 7.733, 6.062], [5.084, 4.227, 7.004], [10.095, 8.07, 7.359], [2.203, 3.553, 6.596], [0.196, 9.522, 7.715], [6.27, 3.27, 6.436], [4.989, 9.603, 8.429], [4.154, 8.727, 11.406], [9.394, 0.018, 7.629], [9.048, 1.086, 10.446], [4.557, 4.115, 10.172], [2.123, 1.965, 6.291], [0.645, 4.787, 11.887], [8.183, 9.996, 12.324], [0.951, 3.237, 12.112], [6.756, 10.362, 6.713], [8.835, 9.25, 5.445], [1.84, 5.765, 12.509], [3.615, 7.565, 12.41], [10.26, 2.956, 9.086], [2.582, 0.539, 6.878], [6.294, 7.138, 6.936], [3.051, 8.984, 10.245], [7.734, 7.048, 6.255], [4.404, 5.203, 13.234], [8.424, 3.482, 10.852], [7.006, 3.28, 11.675], [6.962, 3.688, 13.199], [10.704, 5.788, 15.023], [1.911, 0.67, 11.025], [10.331, 5.324, 7.867], [3.891, 2.804, 10.778], [9.331, 3.512, 14.541], [8.822, 2.553, 9.603], [2.27, 9.311, 14.251], [3.7, 4.014, 6.188], [6.053, 8.784, 9.373], [9.875, 8.308, 13.194], [2.067, 7.321, 21.693], [5.564, 0.638, 23.221], [0.316, 0.951, 21.394], [5.563, 3.445, 23.158], [9.814, 5.304, 12.636], [9.067, 2.071, 21.688], [4.077, 3.274, 15.606], [0.341, 6.933, 17.544], [2.064, 0.638, 23.216], [3.818, 3.783, 19.028], [8.896, 1.477, 16.026], [5.568, 8.698, 23.167], [5.568, 7.322, 21.697], [3.768, 4.861, 16.977], [1.758, 9.672, 18.64], [3.817, 9.986, 22.792], [10.353, 4.346, 17.169], [0.318, 9.988, 22.79], [3.8, 2.362, 17.47], [3.816, 0.952, 21.4], [9.067, 5.885, 23.218], [5.562, 5.884, 23.22], [7.32, 8.73, 21.215], [2.288, 0.951, 18.035], [0.316, 6.204, 21.398], [8.868, 0.97, 17.966], [5.586, 7.895, 19.564], [2.065, 5.884, 23.214], [3.816, 6.205, 21.398], [2.063, 3.445, 23.153], [7.316, 6.206, 21.405], [4.11, 10.406, 18.346], [3.81, 3.474, 21.203], [0.314, 4.734, 22.783], [5.631, 1.956, 15.785], [0.316, 8.725, 21.212], [9.09, 4.768, 19.357], [0.25, 3.506, 19.06], [3.812, 4.735, 22.784], [5.565, 2.07, 21.691], [9.098, 2.207, 19.569], [5.044, 9.661, 14.928], [7.318, 9.988, 22.796], [5.432, 2.338, 19.476], [2.065, 2.07, 21.685], [7.381, 8.7, 18.935], [2.07, 8.696, 23.162], [9.065, 3.446, 23.157], [0.311, 3.476, 21.2], [1.66, 5.386, 16.658], [5.712, 5.898, 17.063], [0.35, 8.302, 19.037], [7.142, 0.202, 18.957], [7.314, 3.479, 21.205], [7.316, 0.956, 21.407], [9.068, 8.697, 23.17], [5.485, 4.936, 18.911], [2.132, 7.399, 19.621], [7.314, 4.735, 22.789], [5.686, 1.039, 17.717], [3.724, 8.532, 19.042], [9.016, 7.413, 19.536], [9.071, 0.639, 23.218], [9.007, 5.94, 17.792], [2.149, 2.264, 19.582], [1.979, 0.681, 16.068], [9.399, 9.563, 18.274], [0.381, 1.812, 17.796], [3.825, 8.728, 21.211], [7.484, 4.689, 17.208], [9.068, 7.324, 21.698], [6.386, 5.829, 13.689], [1.94, 4.655, 18.699], [5.69, 4.545, 15.461], [7.428, 3.115, 15.695], [5.78, 7.327, 15.37], [0.996, 7.488, 14.014], [7.287, 2.322, 17.638], [7.212, 3.681, 19.144], [8.144, 5.799, 14.785], [0.182, 1.387, 11.977], [0.223, 2.424, 15.637], [1.993, 3.607, 15.594], [3.701, 1.372, 12.028], [6.558, 9.564, 16.982], [7.332, 7.137, 17.597], [4.554, 10.141, 12.003], [4.094, 7.571, 17.341], [3.792, 8.208, 15.43], [2.448, 6.758, 15.293], [0.624, 0.919, 13.909]]}, "run_times": ["melt and quench of 2 cells with the learned potential PET-MAD, 64 runs (164 atoms): 2,557 to 7,213 s each on 4 vCPUs (AMD EPYC, Intel Xeon).", "r²SCAN relaxation, 128 runs (164 atoms): 101 to 719 s each on 16 vCPUs (AMD EPYC, Intel Xeon).", "HSE06 single point, 4 runs (164 atoms): 594 to 761 s each on 16 vCPUs (AMD EPYC, Intel Xeon)."]}